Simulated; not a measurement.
{"series": "recombinative desorption, as the site changes (reaction: Cl* + H* → HCl(g); crystal: 4H-SiC; face: (0001) with bilayer steps; cover of the other sites: H)", "what_changes": "the site", "about": "These values are gathered from the members' own records, and the series may have further members that aren't given here. A pair of members is compared in the methods that have both. The methods disagree on it if two put it in opposite orders, each by more than any stated margin, and it's otherwise too close to tell if one is within that margin. Signs are counted likewise. A percentage is null where the mean size is within the margin. Agreement between methods doesn't show that they're right.", "quantities": [{"quantity": "the largest rise on the whole way from the reactants to the products, any desorption included, in eV", "methods_and_checks": [{"for": ["at an atom of a step's edge and a top atom bonded to it (C–Cl and Si–H)"], "about": "Plane-wave PAW DFT on slabs in the DFT code, with no zero-point terms. A learned potential proposed the structures, r²SCAN+rVV10 converged them, and any other method is a single point on those. This sort of step missed our check against measurements. Against 6 measured barriers to the desorption of H₂ from Si, Ge and diamond, and of HCl and HBr from Ge, with zero-point terms added and the lowest of our mechanisms for each, r²SCAN+rVV10 was off by 0.33 eV on average (15% of their mean size), and too high in 4. On the same structures the error was 0.34 eV (15%) in HSE06-D3(BJ), 0.43 eV (19%) in rev-vdW-DF2, 0.49 eV (21%) in RPBE. Of 8 differences over 0.3 eV between those cases, r²SCAN+rVV10 had the right sign in 8, and was off by 0.63 eV (39%) on average. Most of the references rest on desorption peaks with an assumed prefactor, and are uncertain by about 15%. The largest misses, on diamond, are each for one mechanism. RPBE has no dispersion term, so can put a state that dispersion binds, as it does a large adsorbed molecule, far too high. The methods' agreement is therefore also counted without it. A value “on a cluster” is a hybrid's on the slab, corrected to the named method on a cluster that is cut from it, and so isn't independent of that hybrid's."}, {"for": ["at an atom of a step's edge and the lower terrace's nearest (C–Cl and Si–H)", "at two neighbouring atoms of a step's edge (C–Cl and C–H)"], "about": "Plane-wave PAW DFT on slabs in the DFT code, with no zero-point terms. A learned potential proposed the structures, r²SCAN+rVV10 converged them, and any other method is a single point on those. This sort of step missed our check against measurements. Against 6 measured barriers to the desorption of H₂ from Si, Ge and diamond, and of HCl and HBr from Ge, with zero-point terms added and the lowest of our mechanisms for each, r²SCAN+rVV10 was off by 0.33 eV on average (15% of their mean size), and too high in 4. On the same structures the error was 0.34 eV (15%) in HSE06-D3(BJ), 0.43 eV (19%) in rev-vdW-DF2, 0.49 eV (21%) in RPBE. Of 8 differences over 0.3 eV between those cases, r²SCAN+rVV10 had the right sign in 8, and was off by 0.63 eV (39%) on average. Most of the references rest on desorption peaks with an assumed prefactor, and are uncertain by about 15%. The largest misses, on diamond, are each for one mechanism. RPBE has no dispersion term, so can put a state that dispersion binds, as it does a large adsorbed molecule, far too high. The methods' agreement is therefore also counted without it."}], "members": [{"member": "at an atom of a step's edge and a top atom bonded to it (C–Cl and Si–H)", "note": "Its own record lists a doubt.", "r²SCAN+rVV10": 4.07, "HSE06-D3(BJ)": 4.12, "rev-vdW-DF2": 3.83, "RPBE": 3.37, "ωB97M-V on a cluster": 4.13}, {"member": "at an atom of a step's edge and the lower terrace's nearest (C–Cl and Si–H)", "r²SCAN+rVV10": 2.45, "HSE06-D3(BJ)": 2.71, "rev-vdW-DF2": 2.53, "RPBE": 2.16}, {"member": "at two neighbouring atoms of a step's edge (C–Cl and C–H)", "note": "No saddle was found, and the barrier is unknown."}], "agreement": {"margin": 0.03, "all methods but RPBE and ωB97M-V on a cluster": {"on_each_member's_sign": {"agree": 2, "disagree": 0}, "on_each_pair's_order": {"agree": 1, "disagree": 0}}, "all methods": {"on_each_member's_sign": {"agree": 2, "disagree": 0}, "on_each_pair's_order": {"agree": 1, "disagree": 0}}, "HSE06-D3(BJ) against r²SCAN+rVV10": {"on_each_member's_sign": {"agree": 2, "disagree": 0}, "on_each_pair's_order": {"agree": 1, "disagree": 0}, "mean_difference": 0.155, "mean_absolute_difference_as_percent_of_the_mean_size": 4.8, "mean_absolute_difference_in_changes_between_members_as_percent_of_their_mean_size": 13.0}, "rev-vdW-DF2 against r²SCAN+rVV10": {"on_each_member's_sign": {"agree": 2, "disagree": 0}, "on_each_pair's_order": {"agree": 1, "disagree": 0}, "mean_difference": -0.08, "mean_absolute_difference_as_percent_of_the_mean_size": 4.9, "mean_absolute_difference_in_changes_between_members_as_percent_of_their_mean_size": 19.8}, "RPBE against r²SCAN+rVV10": {"on_each_member's_sign": {"agree": 2, "disagree": 0}, "on_each_pair's_order": {"agree": 1, "disagree": 0}, "mean_difference": -0.495, "mean_absolute_difference_as_percent_of_the_mean_size": 15.2, "mean_absolute_difference_in_changes_between_members_as_percent_of_their_mean_size": 25.3}}}, {"quantity": "the reaction energy, in eV", "methods_and_checks": [{"for": ["at an atom of a step's edge and a top atom bonded to it (C–Cl and Si–H)"], "about": "Plane-wave PAW DFT on slabs in the DFT code, with no zero-point terms. A learned potential proposed the structures, r²SCAN+rVV10 converged them, and any other method is a single point on those. This sort of step missed our check against measurements. Against 6 measured barriers to the desorption of H₂ from Si, Ge and diamond, and of HCl and HBr from Ge, with zero-point terms added and the lowest of our mechanisms for each, r²SCAN+rVV10 was off by 0.33 eV on average (15% of their mean size), and too high in 4. On the same structures the error was 0.34 eV (15%) in HSE06-D3(BJ), 0.43 eV (19%) in rev-vdW-DF2, 0.49 eV (21%) in RPBE. Of 8 differences over 0.3 eV between those cases, r²SCAN+rVV10 had the right sign in 8, and was off by 0.63 eV (39%) on average. Most of the references rest on desorption peaks with an assumed prefactor, and are uncertain by about 15%. The largest misses, on diamond, are each for one mechanism. RPBE has no dispersion term, so can put a state that dispersion binds, as it does a large adsorbed molecule, far too high. The methods' agreement is therefore also counted without it. A value “on a cluster” is a hybrid's on the slab, corrected to the named method on a cluster that is cut from it, and so isn't independent of that hybrid's."}, {"for": ["at an atom of a step's edge and the lower terrace's nearest (C–Cl and Si–H)", "at two neighbouring atoms of a step's edge (C–Cl and C–H)"], "about": "Plane-wave PAW DFT on slabs in the DFT code, with no zero-point terms. A learned potential proposed the structures, r²SCAN+rVV10 converged them, and any other method is a single point on those. This sort of step missed our check against measurements. Against 6 measured barriers to the desorption of H₂ from Si, Ge and diamond, and of HCl and HBr from Ge, with zero-point terms added and the lowest of our mechanisms for each, r²SCAN+rVV10 was off by 0.33 eV on average (15% of their mean size), and too high in 4. On the same structures the error was 0.34 eV (15%) in HSE06-D3(BJ), 0.43 eV (19%) in rev-vdW-DF2, 0.49 eV (21%) in RPBE. Of 8 differences over 0.3 eV between those cases, r²SCAN+rVV10 had the right sign in 8, and was off by 0.63 eV (39%) on average. Most of the references rest on desorption peaks with an assumed prefactor, and are uncertain by about 15%. The largest misses, on diamond, are each for one mechanism. RPBE has no dispersion term, so can put a state that dispersion binds, as it does a large adsorbed molecule, far too high. The methods' agreement is therefore also counted without it."}], "members": [{"member": "at an atom of a step's edge and a top atom bonded to it (C–Cl and Si–H)", "note": "Its own record lists a doubt.", "r²SCAN+rVV10": 1.83, "HSE06-D3(BJ)": 1.92, "rev-vdW-DF2": 1.78, "RPBE": 1.15, "ωB97M-V on a cluster": 1.92}, {"member": "at an atom of a step's edge and the lower terrace's nearest (C–Cl and Si–H)", "r²SCAN+rVV10": 2.45, "HSE06-D3(BJ)": 2.71, "rev-vdW-DF2": 2.53, "RPBE": 1.84}, {"member": "at two neighbouring atoms of a step's edge (C–Cl and C–H)", "note": "Its own record lists a doubt.", "r²SCAN+rVV10": 2.96, "HSE06-D3(BJ)": 3.24, "rev-vdW-DF2": 3.14, "RPBE": 2.44, "ωB97M-V": 3.44}], "agreement": {"margin": 0.03, "all methods but RPBE and ωB97M-V on a cluster": {"on_each_member's_sign": {"agree": 3, "disagree": 0}, "on_each_pair's_order": {"agree": 3, "disagree": 0}}, "all methods": {"on_each_member's_sign": {"agree": 3, "disagree": 0}, "on_each_pair's_order": {"agree": 3, "disagree": 0}}, "HSE06-D3(BJ) against r²SCAN+rVV10": {"on_each_member's_sign": {"agree": 3, "disagree": 0}, "on_each_pair's_order": {"agree": 3, "disagree": 0}, "mean_difference": 0.21, "mean_absolute_difference_as_percent_of_the_mean_size": 8.7, "mean_absolute_difference_in_changes_between_members_as_percent_of_their_mean_size": 16.8}, "rev-vdW-DF2 against r²SCAN+rVV10": {"on_each_member's_sign": {"agree": 3, "disagree": 0}, "on_each_pair's_order": {"agree": 3, "disagree": 0}, "mean_difference": 0.07, "mean_absolute_difference_as_percent_of_the_mean_size": 4.3, "mean_absolute_difference_in_changes_between_members_as_percent_of_their_mean_size": 20.4}, "RPBE against r²SCAN+rVV10": {"on_each_member's_sign": {"agree": 3, "disagree": 0}, "on_each_pair's_order": {"agree": 3, "disagree": 0}, "mean_difference": -0.603, "mean_absolute_difference_as_percent_of_the_mean_size": 25.0, "mean_absolute_difference_in_changes_between_members_as_percent_of_their_mean_size": 14.2}}}]}